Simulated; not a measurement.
{"formula": "MnCuSb2", "space_group": "Amm2", "property": "Mössbauer parameters", "of": {"nucleus": "121Sb"}, "method": {"name": "r²SCAN", "program": "dft", "known_error": "In our tests its isomer shifts missed 16 measured ones by 0.5 mm/s on average, and its quadrupole couplings missed 83 measured ones of various elements, three of them Sb's, by 10% in the median."}, "notes": ["The parameters are for atoms at rest. Velocities are for the γ ray of 37.13 keV. The coupling is eQVzz, for the ground level's tabulated quadrupole moment Q of −543 mb (Stone, IAEA, INDC(NDS)-0833, 2021). A site's number counts its element's sites in the structure's order.", "The hyperfine field rests on the calculated magnetic order, leaves out its orbital and dipolar parts, and isn't given as a value. At Sb in Pd₂MnSb it was 15% too large (Phys. Rev. C 13, OSTI 7362589).", "The isomer shift is against InSb, from the density at the nucleus by a straight line that is fitted to the measured shifts of 16 sites. In our tests that line put InSb itself at +0.47 mm/s, and not at zero. How well it ranks similar crystals hasn't been tested.", "Spin–orbit coupling is left out, which can move the gradients at and beside Sb. In our tests it moved some heavy elements' by next to nothing, and Bi's in Bi₂Se₃ by over half.", "The gradients are those of the magnetic state, whose order, uneven filling of the orbitals or slight distortion can give a site a gradient or an asymmetry that the structure's symmetry forbids.", "Where the asymmetry is near 1, the signs and Vzz's axis say little.", "The remaining notes are on the crystal's structure and ground state.", "r²SCAN can give a metal moments that are too large, or that the real one lacks, and can choose the wrong order."], "caution": "Some of these results are doubtful; see the notes after them.", "values": {"sites": {"Sb1": {"isomer_shift_mm_per_s": -1.71, "quadrupole_coupling_mm_per_s": 2.99, "Vzz_1e21_V_per_m2": 6.82, "asymmetry": 0.98, "contact_hyperfine_field_T": null}, "Sb2": {"isomer_shift_mm_per_s": -1.66, "quadrupole_coupling_mm_per_s": -8.27, "Vzz_1e21_V_per_m2": 18.9, "asymmetry": 0.35, "Vzz_axis": "along c (towards a neighbouring Cu)", "contact_hyperfine_field_T": null}}, "mean_isomer_shift_mm_per_s": -1.68}, "structure": {"cell": {"a": 4.019, "b": 3.832, "c": 10.111}, "sites": [["Mn", "2a", 0, 0, 0], ["Cu", "2b", 0.5, 0, 0.1702], ["Sb", "2a", 0, 0, 0.7183], ["Sb", "2b", 0.5, 0, 0.4397]], "relaxed_in": "r²SCAN", "starting_structure": "a calculated one from the Alexandria database"}, "ground_state": {"method": "r²SCAN", "program": "dft", "energy_above_hull_meV_per_atom": 150, "magnetic_order": "ferromagnetic"}, "notes_on_the_results": {"notes": ["At Sb1 the asymmetry is so near 1 that the quadrupole coupling and Vzz have no sign.", "At Sb1 the calculation gives a contact hyperfine field of +55.5 T, counted as positive along the crystal's net spin moment.", "At Sb2 the calculation gives a contact hyperfine field of +47.8 T, counted as positive along the crystal's net spin moment.", "By Löwdin's projections, Sb1's valence shell holds 1.82 s and 3.60 p electrons, of which the p orbital along the axis of Vzz holds 1.17 electrons, and the two across it 1.22 each on average; Sb2's valence shell holds 1.82 s and 3.63 p electrons, of which the p orbital along the axis of Vzz holds 1.10 electrons, and the two across it 1.27 each on average. These counts move charge from anions to cations, so they compare only between sites with like neighbours, and to about 0.03 electron. In our tests an imbalance of under 0.2 electron followed the gradient poorly. In a few test crystals an s electron was worth about −19 mm/s of shift, and a p electron +1.", "The remaining notes are on the crystal's structure and ground state.", "Another structure of this formula, one built by analogy in space group P-3m1, lies 105 meV per atom below the crystal."]}, "run_times": {"this_property": ["r²SCAN single point with electric field gradients, 2 runs (4 atoms, spin-polarised): 2.2 min (5,040 k-points) and 3.0 min (12,800 k-points) on 16 vCPUs.", "r²SCAN single point (4 atoms, 3,024 k-points, spin-polarised): 1.8 min on 16 vCPUs (Intel Xeon).", "Together these used 1.9 vCPU-hours."]}}